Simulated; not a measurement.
{"formula": "Nb2Zn3Al3", "space_group": "Pmmm", "property": "plasma frequency and Fermi velocity", "method": {"name": "r²SCAN", "program": "The DFT code and BoltzTraP2 26.3.1", "known_error": "In our tests on 28 metals, its plasma frequencies missed the measured ones by 13% in the median and were mostly too high, most of all in the magnets Fe and FeSn, at 1.7 and 2.6 times the measured."}, "notes": ["BoltzTraP2 interpolated the bands from 729 irreducible k-points. The sums over the Fermi surface are at 300 K, without spin–orbit coupling. The plasma frequency is Drude's, unscreened. All electrons are taken to have one mean free path λ, which isn't calculated. Correlations that make electrons heavier are left out."], "values": {"plasma_frequency_eV": 4.84, "rms_fermi_velocity_1e5_m_per_s": 7.27, "resistivity_times_mean_free_path_1e-16_ohm_m2": 16.9, "lowest_plasma_frequency_eV": 4.78, "highest_plasma_frequency_eV": 4.96, "resistivity_times_mean_free_path_along_best_axis_1e-16_ohm_m2": 16.2, "resistivity_times_mean_free_path_along_worst_axis_1e-16_ohm_m2": 17.6}, "structure": {"cell": {"a": 3.933, "b": 3.977, "c": 7.759}, "sites": [["Nb", "2q", 0, 0, 0.2527], ["Zn", "1e", 0, 0.5, 0], ["Zn", "2t", 0.5, 0.5, 0.2486], ["Al", "1b", 0.5, 0, 0], ["Al", "1d", 0.5, 0, 0.5], ["Al", "1g", 0, 0.5, 0.5]], "relaxed_in": "r²SCAN", "starting_structure": "a calculated one from the Alexandria database"}, "ground_state": {"method": "r²SCAN", "program": "dft", "energy_above_hull_meV_per_atom": 26, "magnetic_order": "none"}, "notes_on_the_results": {"notes": ["The plasma frequency is 4.96 eV along c, 4.78 along b and 4.78 along a, with a root mean square of 4.84. On their own k-mesh, these sums have 0.26 states per eV and atom at the Fermi level.", "The resistivity times λ is 16.2 × 10⁻¹⁶ Ω m² along b, 17.0 along c and 17.6 along a, with a harmonic mean of 16.9."]}, "run_times": {"this_property": ["r²SCAN single point with band energies (8 atoms, 392 k-points, bands at 117 k-points): 15 s on 4 vCPUs (AMD EPYC).", "r²SCAN single point with band energies, 4 runs (8 atoms, 392 k-points): from 7 s (bands at 320 k-points) to 12 s (bands at 294 k-points) on 16 vCPUs (AMD EPYC), summing to 38 s.", "BoltzTraP2, band interpolation and Boltzmann transport, 3 runs (8 atoms, 5 bands): from 12 s (117 irreducible k-points) to 14 s (729 irreducible k-points) on 4 vCPUs (AMD EPYC), summing to 39 s.", "Together these used 14 vCPU-minutes."]}}